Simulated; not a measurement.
{"formula": "Ni2AlSi", "space_group": "P6_3/mmc", "property": "electron–phonon coupling and superconductivity", "method": {"name": "Harmonic phonons and their coupling to the electrons by linear response in r²SCAN, without spin–orbit coupling, and then the isotropic Eliashberg equations, with an assumed μ* of 0.13, the conventional value (arXiv:cond-mat/9604124), which we take at the phonons' root mean square energy", "program": "dft", "known_error": "In our tests on 39 superconductors it gave 0.3 to 5.5 times the measured transition temperature, and typically 1.3 times, on 20 its λ was typically 1.5 times the value inferred from experiment, and a few metals that hardly superconduct, or don't, got transitions of up to 12 K."}, "notes": ["The mesh of phonons stands for a supercell 11 Å wide. The electrons' smearing of 0.4 eV, with which the phonons were calculated, can hide a weak charge-density wave. For the sums over the Fermi surface, the phonons and their coupling were interpolated onto a much denser mesh.", "A transition temperature of zero means that none was found down to 0.1 K."], "caution": "Some of these results are doubtful; see the notes after them.", "values": {"electron_phonon_coupling_lambda": 0.18, "lambda_by_the_element_that_moves": {"Ni": 0.09, "Al": 0.04, "Si": 0.05}, "three_lowest_branches_share_of_lambda_percent": 16, "most_strongly_coupled_share_of_the_zone_that_gives_half_of_lambda_percent": 41, "superconducting_temperature_K": 0.0, "superconducting_temperature_at_other_mu_star_K": {"0.10": 0, "0.16": 0}, "superconducting_temperature_anisotropic_K": 0.0, "sommerfeld_coefficient_with_phonon_enhancement_mJ_per_K2_per_mol_of_formula_units": 2.9, "states_of_both_spins_at_fermi_level_per_eV_per_atom": 0.26, "plasma_energy_eV": 5.9, "root_mean_square_fermi_speed_1e6_m_per_s": 0.78, "coupling_weighted_logarithmic_mean_phonon_energy_meV": 26, "coupling_weighted_root_mean_square_phonon_energy_meV": 31, "lambda_times_mean_square_phonon_energy_meV2": 170, "phonon_energy_below_which_half_of_lambda_lies_meV": 26, "highest_phonon_energy_meV": 52}, "structure": {"cell": {"a": 3.826, "c": 7.564}, "sites": [["Ni", "4f", "1/3", "2/3", 0.5831], ["Al", "2c", "1/3", "2/3", 0.25], ["Si", "2a", 0, 0, 0]], "relaxed_in": "r²SCAN", "starting_structure": "a calculated one from the Alexandria database"}, "ground_state": {"method": "r²SCAN", "program": "dft", "energy_above_hull_meV_per_atom": 0, "magnetic_order": "none"}, "notes_on_the_results": {"notes": ["With an eighth of the points on the mesh for the Fermi surface, λ comes out 1% lower. The full mesh's density of states is within 3% of the converged one. The phonons' own mesh wasn't refined. At q = (0.5, 0, 0) and q = (0.5, 0, 0.5) in the reciprocal axes of the cell that is given, where a distortion would double the primitive cell, the phonons are merely interpolated, so an instability there could be missed."]}, "run_times": {"this_property": ["r²SCAN single point, 2 runs (8 atoms): 5 s (108 k-points) and 11 s (1,183 k-points) on 4 vCPUs (Intel Xeon).", "r²SCAN relaxation (8 atoms, 500 k-points, 4 steps): 14 s on 4 vCPUs (Intel Xeon).", "r²SCAN DFPT electron–phonon coupling with its ground state, Boltzmann resistivity and Eliashberg equations (8 atoms, 486 k-points, 18-point q-mesh, 9,216-point fine k- and q-mesh): 9.5 min on 60 vCPUs (Intel Xeon).", "Together these used 9.5 vCPU-hours."]}}